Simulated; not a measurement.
{"material": "4 layers of WS₂, stacked as AbA BcB CaC AbA", "series": ["4 layers of WS₂: the stacking changes", "WS₂ in rhombohedral (ABC) stacking: the number of layers changes"], "method": "Plane-wave PAW DFT in VASP, with static nuclei and a dipole correction, for a free-standing stack. It's relaxed in r²SCAN+rVV10 at 380 eV and 12×12 k-points, and again in each of rev-vdW-DF2, optB86b-vdW and LDA, on that method's own lattice. The lattice is the lone layer's. HSE06-D3(BJ) gives single points on the r²SCAN+rVV10 structures, at 350 eV and 6×6 k-points. Levels are generalised Kohn–Sham ones, on the mesh and the lines of symmetry, or for HSE06 on its mesh and at the main method's edges and valleys. Spin–orbit coupling is left out unless it's named, and starts with spin were tried in r²SCAN+rVV10. Each layer's type of structure is assumed, and it may never have been made in that form. The stacking is chosen, and keeps its threefold symmetry. It needn't be the lowest. The FFT grids are set by hand, so that compared runs share them, and VASP warns wherever one is under its accurate size.", "definitions": "A stacking's letters are its planes' sites from the bottom, with capitals for the anions and a space between layers. Two layers are parallel if the sites run the same way from the first plane of each to its second. The binding energy is against the layers alone on the same lattice, per area of one interface, and a spacing is between the facing planes of atoms. The potential's step is the electrostatic potential in the vacuum above less that below, and so is positive where the dipole points up. An electron's vacuum level is that much higher below than above. The polarisation is the dipole per area, which is ε₀ times the step. The moved electrons are those that cross the middle of a gap as the layers are put together.", "known_errors": ["Against measurements, r²SCAN+rVV10's mean absolute error, as a share of their mean, is 16% for the steps of BN's and four dichalcogenides' parallel stacks of 2 to 6 layers (chiefly Wang et al., arXiv:2108.07659, and Cao et al., arXiv:2407.20303; 14 values, mostly too low; 18% in changes between like cases, with 13 of 16 the right way; mark met); 0.3% for hexagonal layers' lattice constants, against their bulk crystals' (11 values, mostly too high; 2.2% in changes between like cases, with 53 of 53 the right way; mark met); 1.6% for the distances between layers' middles, against their bulk crystals' (13 values, mostly too high; 3.4% in changes between like cases, with 67 of 67 the right way; mark met). The marks are our own, and were set beforehand.", "r²SCAN+rVV10's steps are 10% off measured ones in bilayers and 20% in thicker stacks, for BN and dichalcogenides. It puts MoS₂'s above those of WS₂, MoSe₂ and WSe₂, where the one study of all four puts it lowest.", "The LDA has no long-range dispersion. Its binding energies in an early sample of bilayers differ from r²SCAN+rVV10's by 34% (144 cases, mostly below, and 50% at worst).", "Band edges and gaps weren't checked against measurements. These methods' gaps, HSE06's included, are usually under a free layer's quasiparticle gap."], "layers": [{"layer": "WS₂", "structure": "trigonal prismatic (H)", "r²SCAN+rVV10": {"own_lattice_constant_A": 3.173, "strain_percent": 0.0, "size_of_its_own_step_V": 0.0}}], "each_layer_against_the_one_below": ["parallel", "parallel", "parallel"], "lattice_constant_A": {"r²SCAN+rVV10": 3.173, "rev-vdW-DF2": 3.17, "optB86b-vdW": 3.168, "LDA": 3.131}, "binding_energy_meV_per_A2": {"r²SCAN+rVV10": 22.2, "LDA": 12.11}, "spacings_from_the_bottom_A": {"r²SCAN+rVV10": [3.131, 3.123, 3.132], "rev-vdW-DF2": [3.051, 3.05, 3.051], "optB86b-vdW": [3.067, 3.064, 3.067], "LDA": [2.936, 2.94, 2.936]}, "potential's_step_mV": {"r²SCAN+rVV10": -162.1, "rev-vdW-DF2": -183.2, "optB86b-vdW": -172.9, "LDA": -238.3, "HSE06-D3(BJ)": -145.4}, "methods_agree_on_its_sign": "yes", "polarisation_pC_per_m": {"r²SCAN+rVV10": -1.435, "rev-vdW-DF2": -1.622, "optB86b-vdW": -1.531, "LDA": -2.11, "HSE06-D3(BJ)": -1.287}, "rise_of_the_mean_potential_at_the_atoms_from_each_layer_to_the_next_mV": {"r²SCAN+rVV10": [-46.4, -54.6, -60.4], "rev-vdW-DF2": [-52.2, -61.2, -68.8], "rev-vdW-DF2 with spin–orbit coupling": [-51.7, -60.8, -68.5], "optB86b-vdW": [-49.6, -57.9, -64.4], "LDA": [-66.6, -79.0, -91.1], "HSE06": [-41.8, -49.1, -54.1]}, "electrons_moved_up_across_each_gap_1e12_per_cm2": {"r²SCAN+rVV10": [1.6, 1.68, 1.7]}, "gap_eV": {"r²SCAN+rVV10": 1.268, "rev-vdW-DF2": 1.107, "rev-vdW-DF2 with spin–orbit coupling": 0.974, "optB86b-vdW": 1.138, "LDA": 0.978, "HSE06": 1.672}, "valence_and_conduction_edges_against_the_vacuum_above_eV": {"r²SCAN+rVV10": [-5.419, -4.15], "rev-vdW-DF2": [-5.46, -4.353], "rev-vdW-DF2 with spin–orbit coupling": [-5.453, -4.479], "optB86b-vdW": [-5.424, -4.286], "LDA": [-5.4, -4.422], "HSE06": [-5.618, -3.947]}, "their_places": {"r²SCAN+rVV10": ["Γ, with 5%, 29%, 48% and 18% on the layers from the bottom", "K, with 100%, 0%, 0% and 0% on the layers from the bottom"], "rev-vdW-DF2 with spin–orbit coupling": ["Γ, with 4%, 28%, 49% and 19% on the layers from the bottom", "0.53 of the way from Γ to K, with 36%, 41%, 19% and 4% on the layers from the bottom"], "HSE06": ["Γ, with 6%, 31%, 47% and 17% on the layers from the bottom", "K, with 100%, 0%, 0% and 0% on the layers from the bottom"]}, "r²SCAN+rVV10_structure": {"cell_A": [[2.7482, -1.5867, 0.0], [2.7482, 1.5867, 0.0], [0.0, 0.0, 37.0]], "fractional_positions": {"S": "0.0000 0.0000 0.2040; 0.0000 0.0000 0.2886; 0.3333 0.3333 0.3732; 0.3333 0.3333 0.4578; 0.6667 0.6667 0.5422; 0.6667 0.6667 0.6268; 0.0000 0.0000 0.7114; 0.0000 0.0000 0.7960", "W": "0.3333 0.3333 0.2463; 0.6667 0.6667 0.4155; 0.0000 0.0000 0.5845; 0.3333 0.3333 0.7537"}}, "run_times": ["r²SCAN+rVV10 relaxation in VASP, 3 runs (3 atoms): 62 to 145 s each on 8 vCPUs (AMD EPYC).", "r²SCAN+rVV10 relaxation in VASP (12 atoms): 506 s on 16 vCPUs (AMD EPYC).", "r²SCAN+rVV10 single point and bands in VASP (12 atoms): 188 s on 32 vCPUs (AMD EPYC).", "rev-vdW-DF2 relaxation in VASP, 3 runs (3 to 12 atoms): 58 to 174 s each on 8 vCPUs (AMD EPYC).", "rev-vdW-DF2 single point and bands in VASP (12 atoms): 208 s on 16 vCPUs (AMD EPYC).", "rev-vdW-DF2 single point and bands with spin–orbit coupling in VASP (12 atoms): 791 s on 32 vCPUs (AMD EPYC).", "optB86b-vdW relaxation in VASP, 3 runs (3 to 12 atoms): 50 to 278 s each on 8 vCPUs (AMD EPYC).", "optB86b-vdW single point and bands in VASP (12 atoms): 189 s on 16 vCPUs (AMD EPYC).", "LDA relaxation in VASP, 3 runs (3 to 12 atoms): 27 to 362 s each on 8 vCPUs (AMD EPYC).", "LDA single point and bands in VASP (12 atoms): 152 s on 16 vCPUs (AMD EPYC).", "r²SCAN+rVV10 single points with spin in VASP (12 atoms): 987 s on 16 vCPUs (Intel Xeon).", "r²SCAN+rVV10 single points of the layers, together and alone, in VASP (12 atoms): 446 s on 16 vCPUs (Intel Xeon).", "HSE06-D3(BJ) single point in VASP (12 atoms): 1,127 s on 32 vCPUs (Intel Xeon)."]}